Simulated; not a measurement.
{"formula": "MnWO4", "space_group": "Cmcm", "property": "relaxed structure and formation energy", "method": {"name": "r²SCAN+U (U = 1.7 eV on Mn and 3 eV on W)", "program": "dft", "known_error": "On oxides and halides with a U in our tests, it missed measured formation enthalpies by 0.03 eV per atom and volumes by 1% on average. Its competing phases and elements may have used any of our builds. Put on one zero, their energies agreed within 0.13 meV per atom in nine of ten, but about one magnetic run in fifty ended in another state."}, "notes": ["The values with spin–orbit coupling rest on a further run, with no atom moved and the spins started along c. All the others leave it out.", "The hull is built from a list of measured and predicted phases of these elements, in the same method. Most of those were relaxed by a learned potential and then loosely by DFT, which in a few left the potential's cell as it was.", "The energies of the metals with a U, and of O₂, F₂ and Cl₂, each have a shift that is fitted to measured formation enthalpies.", "A label such as O1 counts that element's sites, in the structure's order.", "The formation energy is relative to Mn's fitted energy, W's fitted energy and O₂'s fitted energy.", "Its gap is called direct or indirect in the zone of the magnetic cell, which is twice as large as the crystal's primitive cell and folds its bands.", "The formation energy isn't corrected for spin–orbit coupling.", "In our tests on oxides of divalent Mn or Ni, the gap in r²SCAN with a U was mostly too narrow, by up to 1.8 eV.", "r²SCAN+U can choose the wrong magnetic order, or give one to a crystal that really has none."], "structure": {"cell": {"a": 5.882, "b": 8.806, "c": 6.645}, "sites": [["Mn", "4a", 0, 0, 0], ["W", "4c", 0, 0.3553, 0.25], ["O", "8f", 0, 0.2382, 0.036], ["O", "8g", 0.2471, 0.9726, 0.25]], "relaxed_in": "r²SCAN+U (U = 1.7 eV on Mn and 3 eV on W)", "before_relaxation": {"source": "a calculated one from the Open Quantum Materials Database", "space_group": "Cmcm", "cell": {"a": 5.876, "b": 8.462, "c": 6.605}, "sites": [["Mn", "4a", 0, 0, 0], ["W", "4c", 0, 0.3673, 0.25], ["O", "8f", 0, 0.2479, 0.0293], ["O", "8g", 0.243, 0.9878, 0.25]]}}, "values": {"formation_energy_eV_per_atom": -2.181, "energy_above_hull_meV_per_atom": 74, "band_gap_eV": 3.73, "gap_is_direct": false, "least_direct_gap_eV": 3.77, "density_g_per_cm3": 5.84, "volume_Å3_per_atom": 14.34, "magnetic_order": "antiferromagnetic", "kind_of_order_is_decided_in_this_method": true, "net_moment_μB_per_formula_unit": 0.0, "band_gap_with_spin_orbit_eV": 3.68, "dimensions_of_bonding": 3, "is_polar": false, "nearest_neighbours_Å": {"W–O": 1.76, "Mn–O": 2.11}, "neighbours": {"Mn": "6 O (2 at 2.11 and 4 at 2.22 Å) [MnO₆ octahedron, angles 82 to 98°]", "W": "4 O (2 at 1.76 and 2 at 1.81 Å) [WO₄ tetrahedron]", "O1": "1 W at 1.76 Å and 1 Mn at 2.11 Å (W–O–Mn 132°)", "O2": "1 W at 1.81 Å and 2 Mn at 2.22 Å"}, "shortest_distances_of_other_pairs_Å": {"Mn–Mn": 3.32, "Mn–W": 3.54}, "lowest_mixture_of_other_formulas": [{"formula": "Mn3WO6", "space_group": "R-3", "share_of_atoms": 0.556, "formation_energy_eV_per_atom": -2.126, "structure_is_from": "the Materials Project"}, {"formula": "WO3", "space_group": "Pbcn", "share_of_atoms": 0.444, "formation_energy_eV_per_atom": -2.2, "structure_is_from": "the Materials Project"}], "energy_above_that_mixture_meV_per_atom": -22}, "measured": ["Measured on MnWO4 (huebnerite, P2/c): density 7.1 g/cm³.", "Measured on MnWO4 (huebnerite, P2/c): density 7.25 g/cm³.", "Measured on MnWO4 (huebnerite, P2/c): density 7.12 g/cm³ (specific gravity).", "Measured on MnWO4 (monoclinic, P2/c): formation enthalpy -1305 kJ/mol (298 K).", "Measured on MnWO4 (P2/c): formation enthalpy -1306 kJ/mol, or -2.2557 eV/atom (298 K).", "Measured on MnWO4 (P2/c): volume 11.58 Å³/atom (diffraction).", "Measured on MnWO4 (P2/c): volume 11.50 Å³/atom (diffraction)."], "notes_on_the_results": {"notes": ["DFT reaches this structure both by itself and after a learned potential has taken the relaxation's first steps. No distortion of lower symmetry was looked for, except any that an order of spins or orbitals brings, so the crystal may be unstable against one.", "Through its 6 O, Mn shares edges with 2 Mn, and corners with 6 W. Through its 4 O, W shares corners with 6 Mn.", "The crystal lies 74 meV per atom above another structure of this formula, a measured one (COD 9013908) in space group P2/c. That structure has a formation energy of −2.255 eV per atom and 11.6 Å³ per atom, and is listed with 12 atoms in its primitive cell. On its own mesh of k-points, that structure's gap is 2.5 eV in r²SCAN+U (a full calculation may find another magnetic order, and a gap that differs by about 1 eV).", "Occupations of the d shells' natural orbitals, out of 1 for each spin, with U = 1.7 eV on Mn and 3 eV on W: Mn, majority 1.00, 0.99 × 2, 0.98, 0.97 and minority 0.09, 0.07, 0.03 × 2, 0.02; W, 0.39, 0.37 × 3, 0.36 in both spins."]}, "run_times": {"relaxation_and_ground_state": ["The learned potential PET-OMat, first guess at the structure, which DFT may not use (12 atoms): 8 s on 4 vCPUs (AMD EPYC).", "r²SCAN+U single point, 10 runs (spin-polarised): from 10 s (12 atoms, 48 k-points) to 45 s (12 atoms, 240 k-points) on 4 vCPUs (Intel Xeon), summing to 4.0 min.", "r²SCAN+U single point, 4 runs (24 atoms, spin-polarised): from 10 s (32 k-points, light settings) to 27 s (120 k-points) on 16 vCPUs (Intel Xeon), summing to 60 s.", "r²SCAN+U relaxation, 2 runs (12 atoms, spin-polarised, 7 steps): 22 s (45 k-points) and 25 s (48 k-points) on 4 vCPUs (Intel Xeon).", "r²SCAN+U single point with band energies, 3 runs (24 atoms, spin-polarised): from 10 s (24 k-points, bands at 11 k-points) to 25 s (120 k-points, bands at 56 k-points) on 16 vCPUs (Intel Xeon), summing to 54 s.", "r²SCAN+U+SOC single point with band energies (24 atoms, 24 k-points, bands at 11 k-points): 42 s on 16 vCPUs (Intel Xeon).", "Together these used 61 vCPU-minutes."]}}